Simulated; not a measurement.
{"material": "Al(001) on TaB(111) (CrB structure)", "family": "metal films on borides", "design": {"metal": "Al(001)", "substrate": "TaB(111)"}, "interface": "Al(001) on TaB(111) (CrB structure)", "metal_structure": "fcc", "model": "A clean film on a clean face, at 0 K. It is strained to a common cell with at least six of its atoms to a layer, and never to a smaller one or a multiple of that, even where the two lattices match, so it usually meets the face at many different sites. The work of adhesion is the work to part them, or twice the metal's surface energy if that is less. The contact angle follows from it by the Young–Dupré equation.", "method": "r²SCAN+rVV10 with PAW at 450 eV, in the DFT code. The learned potential PET-MAD searched for the face's reconstruction and the film's placing, and DFT relaxed the lowest that it found, with the ceramic's lower half held and the film's outer layers rigid. There is no dipole correction. Each material's crystal and surface energy, and an insulator's band edges, were calculated once beforehand, and aren't among this design's timed runs.", "check_against_measurements": {"summary": "The work of adhesion was compared with published wetting, mostly read at second hand (Samsonov 1973, Passerone 2006 and 2007, and others). Nearly all is of liquid drops, whose works were divided by 0.78, the median ratio of the liquids' measured tensions to the calculated surface energies. On 18 pairs, changes were 1.21 J/m² off, against 1.36 for predicting none. All 18 were calculated to wet fully, though 13 were measured at over 90°, perhaps on oxidised faces. Each value is then twice the metal's surface energy, whatever the substrate. With one disputed pair, Cu on TiB₂, the method is no better than predicting no change. The height is unchecked. Those pairs are all on TiB₂, ZrB₂ and HfB₂, so the other borides are unchecked, as are films of Sb, Bi and compounds.", "properties": {"work of adhesion": {"bar": "missed, with an error in a change of 1.21 J/m² where at most 0.45 was allowed, and 55% of signs right where 80% were needed", "least_change_taken_as_resolved": "1.3 J/m²"}}}, "work_of_adhesion_J_per_m2": 2.39, "work_to_part_J_per_m2": 3.52, "work_to_part_before_sides_relax_J_per_m2": 4.0, "work_to_part_by_PET_MAD_J_per_m2": 3.35, "given_back_as_sides_relax_J_per_m2": {"film": 0.28, "ceramic": 0.21}, "contact_angle_degrees": 0, "metal_surface_energy_J_per_m2": 1.2, "ceramic_surface_energy_mean_of_both_faces_J_per_m2": 3.65, "first_layer_above_highest_ceramic_atom_angstrom": 1.7, "first_layer_to_nearest_ceramic_atom": {"Al–B": {"least_angstrom": 2.16, "mean_angstrom": 2.31, "film_atoms": 10, "film_atoms_near_the_least": 10, "near_means_within_angstrom": 0.35}, "Al–Ta": {"least_angstrom": 2.66, "mean_angstrom": 2.75, "film_atoms": 10, "film_atoms_near_the_least": 10, "near_means_within_angstrom": 0.35}}, "in_the_top_angstrom_of_a_cell_of_the_bare_face": "2 B and 2 Ta", "area_angstrom2": 81.4, "film_principal_strains": [0.0328, -0.0098], "angle_as_laid_between_film_shortest_in_plane_bond_and_face_shortest_repeat_degrees": 38.1, "k_mesh": [5, 2, 1], "crystals": ["TaB is indexed in Cmcm, with a = 3.272 Å, b = 8.666 Å, c = 3.150 Å, as DFT relaxed it. It started from the Crystallography Open Database's entry 2310099, which PET-MAD relaxed first."], "structure_relaxed_by_PET_MAD": {"cell_angstrom": [[-3.476, 4.393, 0.0], [-11.575, -8.785, 0.0], [0.0, 0.0, 26.215]], "elements": ["B", "B", "B", "B", "Ta", "Ta", "Ta", "Ta", "Ta", "Ta", "Ta", "Ta", "B", "B", "B", "B", "B", "B", "B", "B", "Ta", "Ta", "Ta", "Ta", "Ta", "Ta", "Ta", "Ta", "B", "B", "B", "B", "B", "B", "B", "B", "Ta", "Ta", "Ta", "Ta", "Ta", "Ta", "Ta", "Ta", "B", "B", "B", "B", "B", "B", "B", "B", "Ta", "Ta", "Ta", "Ta", "Ta", "Ta", "Ta", "Ta", "B", "B", "B", "B", "Al", "Al", "Al", "Al", "Al", "Al", "Al", "Al", "Al", "Al", "Al", "Al", "Al", "Al", "Al", "Al", "Al", "Al", "Al", "Al", "Al", "Al", "Al", "Al", "Al", "Al", "Al", "Al", "Al", "Al", "Al", "Al", "Al", "Al", "Al", "Al", "Al", "Al", "Al", "Al"], "positions_angstrom": [[-9.2, -0.462, 5.5], [-10.356, -4.854, 5.5], [-3.413, 3.931, 5.5], [-4.569, -0.462, 5.5], [-5.772, -2.515, 5.654], [-10.404, -2.515, 5.654], [-11.56, -6.908, 5.654], [-4.616, 1.878, 5.654], [-8.069, -4.24, 6.122], [-12.701, -4.24, 6.122], [-2.282, 0.153, 6.122], [-6.914, 0.153, 6.122], [-8.163, -1.862, 6.036], [-9.319, -6.254, 6.036], [-2.376, 2.531, 6.036], [-3.531, -1.862, 6.036], [-9.178, -2.756, 7.627], [-10.334, -7.149, 7.627], [-3.39, 1.636, 7.627], [-4.546, -2.756, 7.627], [-9.282, -0.377, 7.821], [-10.438, -4.769, 7.821], [-3.495, 4.016, 7.821], [-4.65, -0.377, 7.821], [-6.927, -2.131, 8.265], [-11.559, -2.131, 8.265], [-12.715, -6.524, 8.265], [-5.771, 2.262, 8.265], [-8.198, -4.145, 8.452], [-12.829, -4.145, 8.452], [-2.41, 0.248, 8.452], [-7.042, 0.248, 8.452], [-8.016, -0.634, 9.842], [-9.174, -5.029, 9.852], [-13.805, -5.033, 9.849], [-3.384, -0.636, 9.843], [-9.277, -2.657, 10.022], [-10.437, -7.053, 10.021], [-3.496, 1.738, 10.026], [-4.649, -2.653, 10.019], [-6.928, -4.401, 10.473], [-11.555, -4.412, 10.469], [-1.134, -0.022, 10.451], [-5.763, -0.008, 10.443], [-7.031, -2.023, 10.651], [-11.663, -2.026, 10.646], [-12.817, -6.422, 10.638], [-5.869, 2.366, 10.653], [-7.998, -2.897, 12.039], [-12.615, -2.919, 11.983], [-2.221, 1.475, 11.99], [-6.843, 1.493, 12.016], [-8.126, -0.526, 12.231], [-9.272, -4.957, 12.28], [-13.882, -4.962, 12.276], [-3.499, -0.544, 12.238], [-5.764, -2.253, 12.661], [-10.384, -2.27, 12.624], [-11.586, -6.725, 12.633], [-4.635, 2.104, 12.725], [-6.983, -4.26, 12.838], [-11.579, -4.298, 12.849], [-1.256, 0.101, 12.745], [-5.88, 0.128, 12.724], [-18.514, -6.932, 14.287], [-15.267, -4.613, 14.612], [-12.951, -2.882, 14.19], [-11.407, -0.953, 14.806], [-20.662, -8.456, 14.766], [-19.995, -4.577, 14.645], [-17.518, -3.01, 14.259], [-15.885, -0.988, 14.856], [-13.675, 0.527, 14.742], [-23.046, -6.772, 14.29], [-20.403, -6.384, 16.684], [-18.16, -4.603, 16.685], [-15.885, -2.96, 16.714], [-13.562, -1.166, 16.751], [-11.158, 0.754, 16.752], [-18.572, -8.536, 16.651], [-16.367, -6.676, 16.139], [-14.119, -5.117, 16.905], [-11.855, -3.303, 16.744], [-9.425, -1.539, 16.721], [-18.438, -6.617, 18.72], [-16.123, -4.86, 18.72], [-13.808, -3.103, 18.72], [-11.493, -1.346, 18.72], [-20.753, -8.374, 18.72], [-20.176, -4.421, 18.72], [-17.861, -2.664, 18.72], [-15.546, -0.907, 18.72], [-13.231, 0.85, 18.72], [-22.491, -6.178, 18.72], [-20.465, -6.397, 20.715], [-18.15, -4.64, 20.715], [-15.835, -2.883, 20.715], [-13.52, -1.126, 20.715], [-11.205, 0.631, 20.715], [-18.727, -8.594, 20.715], [-16.412, -6.837, 20.715], [-14.097, -5.08, 20.715], [-11.782, -3.323, 20.715], [-9.467, -1.566, 20.715]]}, "structure_relaxed_by_DFT": {"cell_angstrom": [[-3.476, 4.393, 0.0], [-11.575, -8.785, 0.0], [0.0, 0.0, 26.215]], "elements": ["B", "B", "B", "B", "Ta", "Ta", "Ta", "Ta", "Ta", "Ta", "Ta", "Ta", "B", "B", "B", "B", "B", "B", "B", "B", "Ta", "Ta", "Ta", "Ta", "Ta", "Ta", "Ta", "Ta", "B", "B", "B", "B", "B", "B", "B", "B", "Ta", "Ta", "Ta", "Ta", "Ta", "Ta", "Ta", "Ta", "B", "B", "B", "B", "B", "B", "B", "B", "Ta", "Ta", "Ta", "Ta", "Ta", "Ta", "Ta", "Ta", "B", "B", "B", "B", "Al", "Al", "Al", "Al", "Al", "Al", "Al", "Al", "Al", "Al", "Al", "Al", "Al", "Al", "Al", "Al", "Al", "Al", "Al", "Al", "Al", "Al", "Al", "Al", "Al", "Al", "Al", "Al", "Al", "Al", "Al", "Al", "Al", "Al", "Al", "Al", "Al", "Al", "Al", "Al"], "positions_angstrom": [[-9.2, -0.462, 5.5], [-10.356, -4.854, 5.5], [-3.413, 3.931, 5.5], [-4.569, -0.462, 5.5], [-5.772, -2.515, 5.654], [-10.404, -2.515, 5.654], [-11.56, -6.908, 5.654], [-4.616, 1.878, 5.654], [-8.069, -4.24, 6.122], [-12.701, -4.24, 6.122], [-2.282, 0.153, 6.122], [-6.914, 0.153, 6.122], [-8.163, -1.862, 6.036], [-9.319, -6.254, 6.036], [-2.376, 2.531, 6.036], [-3.531, -1.862, 6.036], [-9.178, -2.756, 7.627], [-10.334, -7.149, 7.627], [-3.39, 1.636, 7.627], [-4.546, -2.756, 7.627], [-9.282, -0.377, 7.821], [-10.438, -4.769, 7.821], [-3.495, 4.016, 7.821], [-4.65, -0.377, 7.821], [-6.927, -2.131, 8.265], [-11.559, -2.131, 8.265], [-12.715, -6.524, 8.265], [-5.771, 2.262, 8.265], [-8.198, -4.145, 8.452], [-12.829, -4.145, 8.452], [-2.41, 0.248, 8.452], [-7.042, 0.248, 8.452], [-8.017, -0.631, 9.84], [-9.175, -5.026, 9.856], [-13.806, -5.028, 9.848], [-3.388, -0.633, 9.837], [-9.293, -2.649, 10.029], [-10.452, -7.047, 10.029], [-3.512, 1.746, 10.027], [-4.666, -2.644, 10.025], [-6.932, -4.38, 10.47], [-11.559, -4.392, 10.467], [-1.141, -0.004, 10.435], [-5.767, 0.009, 10.435], [-7.035, -2.004, 10.642], [-11.678, -2.003, 10.646], [-12.83, -6.398, 10.629], [-5.881, 2.388, 10.632], [-7.994, -2.88, 12.048], [-12.624, -2.907, 12.016], [-2.222, 1.478, 11.993], [-6.841, 1.504, 12.013], [-8.108, -0.512, 12.223], [-9.278, -4.932, 12.282], [-13.895, -4.951, 12.272], [-3.492, -0.538, 12.227], [-5.758, -2.238, 12.625], [-10.389, -2.252, 12.596], [-11.584, -6.708, 12.58], [-4.625, 2.109, 12.624], [-6.996, -4.239, 12.835], [-11.615, -4.268, 12.843], [-1.252, 0.108, 12.733], [-5.876, 0.144, 12.732], [-18.466, -6.936, 14.292], [-15.357, -4.758, 14.616], [-13.038, -2.871, 14.24], [-11.414, -0.985, 14.781], [-20.688, -8.494, 14.71], [-19.958, -4.538, 14.643], [-17.514, -2.976, 14.243], [-15.813, -0.996, 14.807], [-13.644, 0.598, 14.751], [-23.008, -6.721, 14.33], [-20.419, -6.424, 16.628], [-18.105, -4.686, 16.638], [-15.841, -2.99, 16.675], [-13.53, -1.193, 16.724], [-11.175, 0.671, 16.778], [-18.652, -8.637, 16.644], [-16.355, -6.816, 16.523], [-14.058, -5.136, 16.841], [-11.829, -3.338, 16.752], [-9.436, -1.592, 16.709], [-18.408, -6.652, 18.68], [-16.093, -4.895, 18.68], [-13.778, -3.138, 18.68], [-11.463, -1.381, 18.68], [-20.723, -8.409, 18.68], [-20.146, -4.456, 18.68], [-17.831, -2.699, 18.68], [-15.516, -0.942, 18.68], [-13.201, 0.816, 18.68], [-22.461, -6.213, 18.68], [-20.434, -6.432, 20.674], [-18.12, -4.675, 20.674], [-15.804, -2.918, 20.674], [-13.49, -1.161, 20.674], [-11.174, 0.596, 20.674], [-18.697, -8.629, 20.674], [-16.382, -6.872, 20.674], [-14.067, -5.114, 20.674], [-11.752, -3.358, 20.674], [-9.436, -1.6, 20.674]]}, "work_of_adhesion_is_capped": "The calculated work to part is larger than the metal's own work of cohesion, so the work of adhesion is the latter. The work to part is the interface's, and a margin of under about 0.1 J/m² doesn't settle which would break first.", "run_times": ["search of a film's placings with PET-MAD (104 atoms): 93 s on 16 vCPUs (AMD EPYC).", "r²SCAN+rVV10 relaxation of a slab, 5 runs (40 to 104 atoms): 35 to 232 s each on 16 vCPUs (AMD EPYC)."]}